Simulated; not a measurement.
{"formula": "CrO2", "space_group": "P4_2/mnm", "property": "relaxed structure and formation energy", "method": {"name": "r²SCAN+U (U = 1 eV on Cr)", "program": "dft", "known_error": "On oxides and halides with a U in our tests, it missed measured formation enthalpies by 0.03 eV per atom and volumes by 1% on average. Its competing phases and elements may have used one too. Put on one zero, their energies agreed within 0.13 meV per atom in nine of ten, but about one magnetic run in fifty ended in another state."}, "notes": ["A learned potential took the relaxation's first steps, and DFT finished it. No distortion of lower symmetry was looked for, except any that an order of spins or orbitals brings, so the crystal may be unstable against one.", "The hull is built from a list of measured and predicted phases of these elements, in the same method. Most of those were relaxed by a learned potential and then loosely by DFT, which in a few left the potential's cell as it was.", "The energies of the metals with a U, and of O₂, F₂ and Cl₂, each have a shift that is fitted to measured formation enthalpies.", "The states at the Fermi level are averaged over about 0.1 eV.", "The formation energy is relative to Cr's fitted energy and O₂'s fitted energy.", "r²SCAN+U can choose the wrong magnetic order, or give one to a crystal that really has none."], "caution": "Some of these results are doubtful; see the notes after them.", "values": {"formation_energy_eV_per_atom": -2.077, "energy_above_hull_meV_per_atom": 0, "band_gap_eV": 0.0, "states_at_fermi_level_per_eV_per_atom": 0.14, "unenhanced_sommerfeld_coefficient_mJ_per_K2_per_mol_of_atoms": 0.32, "density_g_per_cm3": 4.9, "volume_Å3_per_atom": 9.48, "magnetic_order": "ferromagnetic", "kind_of_order_is_decided_in_this_method": true, "net_moment_μB_per_formula_unit": 2.0, "dimensions_of_bonding": 3, "is_polar": false, "nearest_neighbours_Å": {"Cr–O": 1.89}, "neighbours": {"Cr": "6 O (2 at 1.89 and 4 at 1.91 Å) [CrO₆ octahedron, angles 80 to 100°]", "O": "3 Cr (1 at 1.89 and 2 at 1.91 Å)"}, "shortest_distances_of_other_pairs_Å": {"Cr–Cr": 2.93}, "lowest_mixture_of_other_formulas": [{"formula": "Cr7O13", "space_group": "P-1", "share_of_atoms": 0.702, "formation_energy_eV_per_atom": -2.141, "structure_is_by_analogy": true}, {"formula": "Cr5O12", "space_group": "Pbcn", "share_of_atoms": 0.298, "formation_energy_eV_per_atom": -1.84, "structure_is_from": "the Materials Project"}], "energy_above_that_mixture_meV_per_atom": -26}, "measured": ["Measured at an unlisted temperature: a = 4.421 Å and c = 2.917 Å (Baur and Khan, Acta Crystallographica B, 1971; COD 9007540). The relaxed volume is 0.3% smaller. In the measured cell, the relaxed fractional coordinates put every atom within 0.01 Å of its measured place.", "The measured enthalpy of formation is −2.07 eV per atom, at 298 K, taken here to be of the form with space group P4_2/mnm (quoted by Stevanović et al., Physical Review B, 2012).", "The measured magnetic order is ferromagnetic (quoted by Lewis et al., arXiv:mtrl-th/9608006, 1996).", "The measured net moment is about 2 μB per formula unit, at 10 K, by magnetometry, on a powder (Wang et al., Nano-Micro Letters, 2014).", "The measured Curie temperature is 386.5 K, from Arrott plots of the magnetisation, on an epitaxial film (Yang et al., Physical Review B, 2001).", "The measured direction of the moments is along c, at 7 K, from magnetic hysteresis loops, on a bulk-like film of 1,000 nm (Miao et al., Physical Review B, 2005).", "The measured spin-wave stiffness is 112.3 meV Å², assuming an isotropic stiffness, from the magnetisation by Bloch's law (quoted by Sims et al., arXiv:0910.4671, 2009).", "The measured magnetocrystalline anisotropy constant is 0.045 MJ/m³, at 7 K, on a single crystal (quoted by Miao et al., Physical Review B, 2005).", "The measured bulk modulus is 235 GPa, by high-pressure x-ray diffraction (quoted by Huang et al., RSC Advances, 2018).", "The measured highest Raman-active phonon that isn't an LO mode is 682 cm⁻¹, by polarised Raman spectroscopy, on a single crystal (quoted by Maddox et al., Physical Review B, 2005).", "A measured enthalpy of formation is usually for about 298 K, and from the elements in their standard states. It includes zero-point motion and the heat that the compound and its elements take up from 0 K, which a calculated formation energy leaves out.", "A real order can be non-collinear, or repeat over a longer distance than any of the few arrangements that are calculated.", "A measured moment includes the orbital part, which a calculation without spin–orbit coupling leaves out.", "Measured: Sommerfeld coefficient 0.833 mJ/(K²·mol of atoms) (fit including T^3/2 magnon term, specific heat).", "Measured: density 4.83 g/cm³ (rutile).", "Measured: density 4.89 g/cm³ (rutile, X-ray density).", "Measured: formation enthalpy -143 kcal/mol.", "Measured: formation enthalpy -599 kJ/mol (298 K, thermochemical tables).", "Measured: formation enthalpy -140.9 kcal/mol (298 K).", "Measured: saturation moment per atom 0.67 μB (approximate).", "Measured: saturation moment per atom 0.69 μB (low-temperature saturation value).", "Measured: volume 9.50 Å³/atom (diffraction)."], "structure": {"cell": {"a": 4.409, "c": 2.925}, "sites": [["Cr", "2a", 0, 0, 0], ["O", "4f", 0.3025, 0.3025, 0]], "relaxed_in": "r²SCAN+U (U = 1 eV on Cr)", "before_relaxation": {"source": "a measured one from the Crystallography Open Database", "space_group": "P4_2/mnm", "cell": {"a": 4.421, "c": 2.917}, "sites": [["Cr", "2a", 0, 0, 0], ["O", "4f", 0.301, 0.301, 0]]}}, "notes_on_the_results": {"notes": ["Through its 6 O, Cr shares edges with 2 Cr, and corners with 8 Cr (Cr–O–Cr 130°).", "Learned potentials relaxed some other structures of this formula and put them higher, and DFT didn't calculate them. The nearest is in space group Pnma, and is estimated to lie about 90 meV per atom higher.", "The relaxed crystal is itself among the listed phases, one from the Materials Project, and the Materials Project or the COD lists a sample in its space group.", "Occupations of the d shells' natural orbitals, out of 1 for each spin, with U = 1 eV on Cr: Cr, majority 0.97, 0.86, 0.64, 0.41, 0.38 and minority 0.30 × 2, 0.14, 0.13, 0.10.", "The electrons with a U may settle in several states, and this is the lowest that a search found in this cell.", "Its electrons could fill whole bands, but these overlap the next by at least 0.84 eV.", "The crystal comes out as a metal with its U, which suits insulators: a U favours moments, and an order of charges or orbitals that would open a gap can be missed."]}, "run_times": {"relaxation_and_ground_state": ["r²SCAN+U single point, 30 runs: from 4 s (6 atoms, 144 k-points, spin-polarised) to 29 s (24 atoms, 128 k-points, spin-polarised, light settings) on 4 vCPUs, summing to 5.6 min.", "r²SCAN+U single point, 3 runs (spin-polarised): from 8 s (12 atoms, 256 k-points, light settings) to 23 s (24 atoms, 384 k-points) on 16 vCPUs (AMD EPYC), summing to 43 s.", "r²SCAN+U single point (12 atoms, 780 k-points, spin-polarised): 4 s on one H100 GPU.", "r²SCAN+U search for the lowest filling of the orbitals, 2 runs (6 atoms, 54 k-points, spin-polarised, light settings): 3 to 4 s each on 4 vCPUs (Intel Xeon).", "r²SCAN+U relaxation, 2 runs (spin-polarised, 6 steps): 7 s (6 atoms, 648 k-points) and 48 s (12 atoms, 360 k-points) on 4 vCPUs.", "r²SCAN+U relaxation, 3 runs (spin-polarised): from 18 s (12 atoms, 350 k-points, 8 steps) to 23 s (24 atoms, 100 k-points, 6 steps) on 16 vCPUs (AMD EPYC), summing to 62 s.", "r²SCAN+U single point with band energies, 2 runs (6 atoms, 1,536 k-points, spin-polarised): 8 s (bands at 8 k-points) and 25 s (bands at 344 k-points) on 4 vCPUs (Intel Xeon 6975P-C).", "Together these used 57 vCPU-minutes and 4 s of an H100."]}}